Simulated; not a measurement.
{"formula": "Ti3ZnAl2", "space_group": "P4/mmm", "property": "a calculation that gave no result", "of": {"calculation": "magnetocrystalline anisotropy", "settings": {"functional": "r2SCAN", "self-consistent": false}}, "method": {"name": "magnetocrystalline anisotropy, for the crystal as relaxed in r²SCAN", "program": "dft"}, "notes": ["The remaining notes are on the crystal's structure and ground state.", "r²SCAN can give a metal moments that are too large, or that the real one lacks, and can choose the wrong order."], "caution": "The crystal's structure or ground state is in some doubt; see the notes after the results.", "structure": {"cell": {"a": 2.808, "c": 12.094}, "sites": [["Ti", "1a", 0, 0, 0], ["Ti", "2g", 0, 0, 0.3382], ["Zn", "1d", 0.5, 0.5, 0.5], ["Al", "2h", 0.5, 0.5, 0.1682]], "relaxed_in": "r²SCAN", "starting_structure": "a calculated one from the Alexandria database"}, "ground_state": {"method": "r²SCAN", "program": "dft", "energy_above_hull_meV_per_atom": 0, "magnetic_order": "ferromagnetic", "kind_of_order_is_decided_in_this_method": false}, "notes_on_the_results": {"notes": ["The anisotropy is not settled, since the spins' response to spin–orbit coupling could not be solved.", "The remaining notes are on the crystal's structure and ground state.", "The magnetic order is undecided, since the lowest states are too close to rank with confidence."]}, "run_times": {"this_calculation": ["r²SCAN single point with force-theorem magnetic anisotropy, stopped by an error (6 atoms, 507 k-points, spin-polarised): 19 s on 16 vCPUs (AMD EPYC)."]}}